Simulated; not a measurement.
{"formula": "NaBaFe2F9", "space_group": "P2_1/c", "property": "a calculation that gave no result", "of": {"calculation": "magnetocrystalline anisotropy", "settings": {"functional": "r2SCAN", "self-consistent": false}}, "method": {"name": "magnetocrystalline anisotropy, for the crystal as relaxed in r²SCAN+U (U = 2.5 eV on Fe)", "program": "dft"}, "notes": ["The remaining notes are on the crystal's structure and ground state.", "In our tests on five chlorides and bromides, the gap in r²SCAN with a U was up to 1.5 eV too narrow. We have tested no fluoride, whose gap may be several eV too narrow.", "r²SCAN+U can choose the wrong magnetic order, or give one to a crystal that really has none."], "structure": {"cell": {"a": 5.458, "b": 17.478, "c": 8.951, "beta": 125.17}, "sites": [["Na", "4e", 0.0302, 0.0383, 0.2946], ["Ba", "4e", 0.1559, 0.7138, 0.9358], ["Fe", "4e", 0.3132, 0.1236, 0.0915], ["Fe", "4e", 0.49, 0.5811, 0.7329], ["F", "4e", 0.0867, 0.5764, 0.4984], ["F", "4e", 0.1123, 0.0825, 0.5525], ["F", "4e", 0.1147, 0.208, 0.9322], ["F", "4e", 0.2859, 0.1644, 0.2783], ["F", "4e", 0.2988, 0.6652, 0.2988], ["F", "4e", 0.3249, 0.0683, 0.9042], ["F", "4e", 0.3118, 0.5792, 0.8609], ["F", "4e", 0.4915, 0.1889, 0.7805], ["F", "4e", 0.4979, 0.0314, 0.2414]], "relaxed_in": "r²SCAN+U (U = 2.5 eV on Fe)", "starting_structure": "a measured one from the Crystallography Open Database"}, "ground_state": {"method": "r²SCAN+U", "program": "dft", "energy_above_hull_meV_per_atom": 0, "magnetic_order": "antiferromagnetic"}, "notes_on_the_results": {"notes": ["The anisotropy is not settled, since the spins' response to spin–orbit coupling comes out unstable. An unstable response may be the method's fault, or the calculated collinear order may be no minimum."]}, "run_times": {"this_calculation": ["r²SCAN single point with force-theorem magnetic anisotropy, stopped by an error, 3 runs (52 atoms, 18 k-points, spin-polarised): 2.9 to 4.4 min each on 16 vCPUs (AMD EPYC), summing to 10 min."]}}